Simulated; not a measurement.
{"formula": "MgSn2Se4", "space_group": "C2/m", "property": "lattice thermal conductivity", "of": {"temperature_K": 300}, "method": {"name": "the phonons' Boltzmann equation with three-phonon, four-phonon and isotope scattering, and wave-like tunnelling between branches, on forces from r²SCAN+rVV10", "program": "The DFT code, phono3py 4.13 and FourPhonon 1.3, with our own scripts for the force constants", "known_error": "In our test of r²SCAN near 300 K on 7 crystals with such strongly damped phonons, it was typically a factor of 1.4 from the measured value, and mostly too low."}, "notes": ["The crystal is taken as perfectly ordered, and any mixing of its elements on one kind of site, as in a solid solution, would usually lower the conductivity, and greatly if their masses differ widely.", "The conductivity is a mean over directions, for the perfect lattice as it is at 0 K, whether or not that survives to this temperature.", "The force constants were fitted to the forces in 206 randomly displaced supercells, with Born charges found by perturbation theory with r²SCAN.", "The strongest bonds set the cubic forces' share, which says little of a loosely held atom.", "The carriers' medians are weighted by the heat that each mode carries, and that of the free path needn't be the product of the other two. These medians follow whichever modes still carry the heat, so more scattering can raise them.", "Branches are counted from the lowest at each wavevector.", "The phonons' mesh has 1,650 wavevectors, and a listed mode's share of the heat is that of all its equivalent wavevectors together. The modes nearest Γ also stand for the longer waves that the mesh misses, so their shares, and those of the lowest frequencies, depend on the mesh. The four-phonon rates are sampled at random, so the lifetime and share of a mode that is scattered mostly that way can be far off.", "Tunnelling between branches is in the conductivity, and is left out of the shares of the heat and of the medians.", "An element's sites are numbered in the order in which the structure lists them.", "Wavevectors q are in the reciprocal axes of the conventional cell.", "The values leave out spin–orbit coupling."], "caution": "Some of these results are doubtful; see the notes after them.", "values": {"conductivity_W_per_m_K": 0.99, "conductivity_by_axis_W_per_m_K": {"a": 0.85, "b": 1.2, "c": 0.96}, "isotopically_pure_conductivity_W_per_m_K": 1.0, "conductivity_in_100_nm_grains_W_per_m_K": 0.79, "conductivity_by_axis_within_one_100_nm_grain_W_per_m_K": {"a": 0.65, "b": 0.97, "c": 0.73}, "frequency_below_which_heat_is_carried_in_100_nm_grains_cm-1": {"50%": 41, "90%": 115}, "percent_of_heat_by_the_lowest_three_branches_in_100_nm_grains": 57, "lattice_thermal_diffusivity_mm2_per_s": 0.62, "isochoric_heat_capacity_MJ_per_m3_K": 1.6, "heat_carriers": {"median_free_path_nm": 13, "median_speed_km_per_s": 1.7, "median_lifetime_ps": 6.8, "percent_of_heat_capacity_that_carries_half_the_heat": 0.68}, "frequency_below_which_heat_is_carried_cm-1": {"50%": 31, "90%": 103}, "percent_of_heat_by_frequency_cm-1": {"0 to 20": 27, "20 to 40": 33, "40 to 60": 16, "60 to 80": 9, "80 to 100": 5, "100 to 120": 4, "120 to 140": 2, "over 140": 4}, "percent_of_heat_by_branch": {"1": 19, "2": 26, "3": 22, "4": 12, "5": 4, "6": 3, "7 to 21": 15}, "modes_that_carry_the_most_heat": [{"branch": 3, "at": "q = (1/5, 0, −1/11)", "equivalent_wavevectors": 2, "frequency_cm-1": 23, "speed_km_per_s": 3.9, "lifetime_ps": 37, "percent_of_heat": 3.5}, {"branch": 3, "at": "q = (0, 1/15, 0)", "equivalent_wavevectors": 2, "frequency_cm-1": 20, "speed_km_per_s": 3.6, "lifetime_ps": 33, "percent_of_heat": 3.0}, {"branch": 2, "at": "q = (0, 0, 1/11)", "equivalent_wavevectors": 2, "frequency_cm-1": 12, "speed_km_per_s": 2.4, "lifetime_ps": 84, "percent_of_heat": 2.7}, {"branch": 2, "at": "q = (1/5, 0, 0)", "equivalent_wavevectors": 2, "frequency_cm-1": 12, "speed_km_per_s": 2.4, "lifetime_ps": 72, "percent_of_heat": 2.5}, {"branch": 3, "at": "q = (1/5, 0, 0)", "equivalent_wavevectors": 2, "frequency_cm-1": 17, "speed_km_per_s": 3.2, "lifetime_ps": 36, "percent_of_heat": 2.2}, {"branch": 2, "at": "q = (1/5, 1/15, 0)", "equivalent_wavevectors": 4, "frequency_cm-1": 16, "speed_km_per_s": 2.2, "lifetime_ps": 34, "percent_of_heat": 1.8}, {"branch": 3, "at": "q = (0, 1/15, 1/11)", "equivalent_wavevectors": 4, "frequency_cm-1": 28, "speed_km_per_s": 3.6, "lifetime_ps": 12, "percent_of_heat": 1.8}, {"branch": 3, "at": "q = (0, 0, 1/11)", "equivalent_wavevectors": 2, "frequency_cm-1": 18, "speed_km_per_s": 3.5, "lifetime_ps": 24, "percent_of_heat": 1.7}], "heat_capacity_weighted_anharmonic_linewidth_percent_of_frequency": 5.1, "cubic_forces_at_classical_thermal_displacements_percent_of_harmonic": 22, "four_phonon_percent_of_heat_carrying_phonons_scattering": 21, "tunnelling_percent_of_conductivity": 16}, "structure": {"cell": {"a": 13.996, "b": 4.118, "c": 6.479, "beta": 110.24}, "sites": [["Mg", "2a", 0, 0, 0], ["Sn", "4i", 0.2874, 0, 0.3071], ["Se", "4i", 0.0764, 0, 0.4546], ["Se", "4i", 0.3686, 0, 0.9937]], "relaxed_in": "r²SCAN+rVV10", "starting_structure": "a calculated one from the Alexandria database"}, "ground_state": {"method": "r²SCAN+rVV10", "program": "dft", "energy_above_hull_meV_per_atom": 95, "magnetic_order": "none"}, "notes_on_the_results": {"notes": ["The conductivity would be 26% higher without four-phonon scattering, and 1% lower in the relaxation-time approximation.", "Our own correction for the longest sound waves, which phono3py's mesh samples poorly, gives 12% of the conductivity.", "The grains' walls are taken to scatter every phonon. The conductivity in grains includes 0.16 W/(m K) of tunnelling, which was calculated again with the walls' scattering added to the modes' widths. The values by axis within one grain include tunnelling.", "Tunnelling isn't calculated again for the mean values without four-phonon scattering and with one isotope of each element, but is held at 0.16 W/(m K).", "By the fitted force constants, the lowest optical mode at Γ is 35 cm⁻¹, moving the atoms mostly along b, with 78% of its kinetic energy on Sn and 22% on Se (20% on Se1); and the lowest mode of the waves that double the cell, at q = (1, 0, 1/2), is 23 cm⁻¹, with 54% of its kinetic energy on Sn and 46% on Se (34% on Se1 and 12% on Se2). Under 40 cm⁻¹ the fit can be off by tens of cm⁻¹, and can hide a weak instability. A mode can be low because its atoms are heavy, so these shares needn't show which atom is held most loosely.", "At 300 K its phonons are strongly damped. Heat then also shifts their frequencies, which is left out, and can change the value by a third or more.", "A separate calculation of its harmonic spectrum, by frozen waves, found no imaginary mode at its own wavevectors.", "The remaining notes are on the crystal's structure and ground state.", "In r²SCAN+rVV10, a gap as narrow as this crystal's is often half the real one, or less."]}, "run_times": {"this_property": ["Drawing of randomly displaced supercells: 1 s on 4 vCPUs (AMD EPYC).", "r²SCAN+rVV10 single point, 152 runs: from 7 s (21 atoms, 18 k-points) to 25 s (35 atoms, 32 k-points) on 16 vCPUs, summing to 29 min.", "r²SCAN+rVV10 single point, 58 runs: from 12 s (21 atoms, 8 k-points) to 28 s (28 atoms, 9 k-points) on 4 vCPUs (AMD EPYC), summing to 19 min.", "r²SCAN DFPT permittivity and Born charges with their ground state (7 atoms, 243 k-points, further k-points of its own for the field's response): 61 s on 16 vCPUs (AMD EPYC).", "phono3py and FourPhonon, phonon Boltzmann transport with three-phonon scattering and randomly sampled four-phonon processes, after a fit of force constants to given forces (7 atoms, 1,650 three-phonon q-points): 5.5 min on 16 vCPUs (Intel Xeon).", "Together these used 11 vCPU-hours."]}}